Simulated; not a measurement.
{"material": "NiAl on Ga₂AsSb(110)", "family": "semiconductors under one contact", "design": {"semiconductor": "Ga2AsSb", "face": "(110)", "contact": "NiAl"}, "name": "NiAl on Ga₂AsSb(110)", "semiconductor": "Ga2AsSb", "semiconductor_face": "(110)", "contact": "NiAl", "contact_structure": "CsCl type", "contact_space_group": "Pm-3m", "spin": "none, so any magnetic order is left out", "terminating_element": null, "segregated_element": null, "method": "Periodic cells of alternating semiconductor and contact, each with two interfaces and its own orientation of the contact, which takes the strain. The learned potential PET-MAD chose each cell's endings and arrangement. Our DFT code then relaxed all but the semiconductor's middle in r²SCAN (PAW, 480 eV). A barrier joins r²SCAN's Fermi level to the bulk's HSE06 band edges through the electrostatic potential in that middle, with spin–orbit coupling in the valence edge. It and the interface energy are means of the cell's two interfaces. The interface energy is against the bulk semiconductor and the strained contact, whose strain energy is the learned potential's, at the chemical potentials given, which are in the middle of any range that is left free, and against the pure element for any added atoms. That with no reservoir has each cell at the potentials that favour it least, of those that the two crystals allow with the difference between the two mixed elements held as given. A relaxation has settled once its forces are under 0.12 eV/Å and the next step promises under 0.03 eV, or once they are under 0.35 eV/Å and two steps have gained under 0.03 eV.", "check_against_measurements": {"summary": "The calculated electron barriers were compared with 84 published values, for cleanly laid metals and a few silicides on 16 semiconductors, and their difference between two semiconductors under one contact was 0.42 eV off (root mean square), or 0.38 eV without two partly finished cases. Diamond, SiC, GaN and ZnO were then set aside, as their barriers had been 0.6 to 1.2 eV off in separate checks of changing the contact, and on the other eleven it was 0.30 eV off, against 0.58 eV for predicting none, with barriers that were 0.16 eV too low on average, and nearly 0.4 eV on ZnS, ZnTe and CdTe. The difference between two contacts on one III–V crystal was worse than predicting none, and so was that between two nitrides or other such compounds on Si or Ge. On Ge, counting a later comparison, six of the seven contacts that were calculated under 0.35 eV measure 0.49 to 0.60. The ordered alloys, InAs, GaSb, AlSb, AlP, BP, BAs, BeTe, CdSe, the polar faces of CdS, compound contacts on any of these but Si and Ge, hole barriers, interface energies and the effect of changing the face are unchecked.", "properties": {"electron barrier": {"bar": "missed, with an error in a change of 0.42 eV, against a bar of 0.40 and 1.50 for predicting no change, once two partly finished cases are counted", "least_change_taken_as_resolved": "0.45 eV"}}, "failed": {"a barrier's change between two contacts on one III–V crystal": "an error in a change of 0.22 eV, against a bar of 0.40 and 0.17 for predicting no change", "a barrier's change between two nitrides or other such compounds on Si or Ge": "an error in a change of 0.36 eV, against a bar of 0.40 and 0.26 for predicting no change"}}, "notes": ["arsenic's chemical potential is against its layers as r²SCAN relaxed them, which lie much further apart than in grey arsenic", "every interface is clean and at 0 K; the search lets the outer 3 to 4 Å of each crystal mix, which for a reactive metal can take up most or all of the contact, as that may be only 11 Å thick", "the search is short and can miss the lowest arrangement, and the barriers have no image lowering or band bending", "the k-mesh is shifted to leave out the zone's centre, so states at a band's very edge aren't sampled; a negative barrier means that the Fermi level lies in the band, and its size is rough", "VASP supplied the band edges' small steps from the k-mesh to the true extrema, and the spin–orbit shift", "the two mixed elements' chemical potentials differ as the energies of formation of GaAs and GaSb do, or as nearly as the contact allows", "Ga₂AsSb is an ordered crystal, which stands for the alloy with equal parts", "a parent compound's calculated gap is 0.2 to 0.4 eV too narrow, so this crystal's is probably narrower than the real alloy's"], "caution": "Some of these results are doubtful; see the notes after them.", "electron_barrier_eV": 0.07, "hole_barrier_eV": 0.34, "hse06_band_gap_eV": 0.41, "interface_energy_J_per_m2": 1.23, "interface_energy_with_no_reservoir_J_per_m2": 1.48, "values_are": "means over the cells", "cells_without_a_result": 0, "barrier_standard_error_eV": 0.08, "barrier_standard_error_is": "from these cells' scatter", "chemical_potentials_against_the_elements_eV": {"Ga": -0.2, "As": -0.63, "Sb": -0.2, "Ni": -0.68, "Al": -0.68}, "cells": [{"contact_face": "(100)", "contact_strains_percent": [3.1, -2.8], "area_angstrom2": 49.3, "formula": "Al24As12Ga26Ni30Sb14", "electron_barrier_eV": -0.02, "hole_barrier_eV": 0.43, "interface_energy_J_per_m2": 1.28, "k_mesh": [4, 4, 1], "largest_force_eV_per_angstrom": 0.044, "relaxation_settled": true, "thickest_mixed_layer_angstrom": 0.0, "contact_atoms": 54, "contact_atoms_over_3.6_angstrom_from_the_semiconductors": 34, "structure_from_the_learned_potential": {"lattice_angstrom": [[0.0, 5.905, 0.0], [-8.351, 0.0, 0.0], [1.383, -0.011, 40.007]], "species": ["Ni", "Ni", "Ni", "Ni", "Ni", "Ni", "Al", "Al", "Al", "Al", "Al", "Al", "Ni", "Ni", "Ni", "Ni", "Ni", "Ni", "Ga", "Ga", "Sb", "Sb", "As", "As", "Ga", "Ga", "Ga", "Ga", "Sb", "Sb", "As", "Ga", "As", "Ga", "Ga", "Sb", "Ga", "Sb", "As", "Ga", "As", "Ga", "Ga", "Sb", "Ga", "Sb", "As", "Ga", "As", "Ga", "Ga", "Sb", "Ga", "Sb", "As", "As", "Ga", "Ga", "Ga", "Sb", "Ga", "Sb", "Ga", "Ga", "As", "As", "Sb", "Sb", "Ga", "Ga", "Ni", "Ni", "Ni", "Ni", "Ni", "Ni", "Al", "Al", "Al", "Al", "Al", "Al", "Ni", "Ni", "Ni", "Ni", "Ni", "Ni", "Al", "Al", "Al", "Al", "Al", "Al", "Ni", "Ni", "Ni", "Ni", "Ni", "Ni", "Al", "Al", "Al", "Al", "Al", "Al"], "cartesian_positions_angstrom": [[-3.192, 3.482, -16.124], [-3.192, 0.536, -16.11], [-0.408, 3.491, -16.112], [-0.411, 0.527, -16.106], [-5.982, 3.468, -16.109], [-5.98, 0.548, -16.103], [-1.808, 2.016, -14.722], [-4.584, 4.956, -14.723], [-7.354, 2.007, -14.689], [-7.394, 4.961, -14.688], [-1.778, 4.956, -14.626], [-4.601, 2.01, -14.611], [-3.196, 3.513, -13.347], [-3.204, 0.495, -13.339], [-5.991, 3.577, -13.266], [-0.393, 3.418, -13.242], [-0.411, 0.589, -13.255], [-5.973, 0.426, -13.249], [-4.462, 4.98, -11.858], [-7.553, 4.979, -11.818], [-2.027, 1.975, -11.729], [-7.08, 1.984, -11.648], [-4.22, 4.394, -9.431], [-8.312, 4.566, -9.384], [-2.042, 3.155, -9.365], [-6.348, 3.086, -9.251], [-4.162, 5.778, -7.334], [-0.005, 5.84, -7.264], [-2.091, 1.49, -7.338], [-6.249, 1.433, -7.274], [-4.176, 4.429, -5.22], [-6.264, 3.055, -5.22], [-8.351, 4.429, -5.22], [-2.088, 3.055, -5.22], [-4.176, 5.803, -3.132], [-6.264, 1.476, -3.132], [-8.351, 5.803, -3.132], [-2.088, 1.476, -3.132], [-4.176, 4.429, -1.044], [-6.264, 3.055, -1.044], [-8.351, 4.429, -1.044], [-2.088, 3.055, -1.044], [-4.176, 5.803, 1.044], [-6.264, 1.476, 1.044], [-8.351, 5.803, 1.044], [-2.088, 1.476, 1.044], [-4.176, 4.429, 3.132], [-6.264, 3.055, 3.132], [-8.351, 4.429, 3.132], [-2.088, 3.055, 3.132], [-4.176, 5.803, 5.22], [-6.264, 1.476, 5.22], [-8.351, 5.803, 5.22], [-2.088, 1.476, 5.22], [-4.186, 4.413, 7.3], [-8.345, 4.436, 7.32], [-2.077, 3.068, 7.293], [-6.277, 3.04, 7.312], [-4.186, 5.828, 9.341], [-2.084, 1.434, 9.347], [-8.35, 5.78, 9.433], [-6.272, 1.48, 9.431], [-2.181, 3.079, 11.329], [-6.222, 3.151, 11.452], [-4.144, 4.562, 11.471], [-0.053, 4.383, 11.523], [-2.911, 1.98, 13.732], [-6.214, 1.968, 13.816], [-3.385, 4.969, 13.908], [-0.296, 4.971, 13.949], [-1.809, 0.418, 15.336], [-4.578, 3.407, 15.331], [-4.597, 0.584, 15.339], [-1.825, 3.568, 15.356], [-7.389, 0.486, 15.426], [-7.382, 3.504, 15.436], [-0.435, 2.001, 16.7], [-5.962, 4.947, 16.713], [-3.228, 4.954, 16.775], [-3.187, 1.997, 16.779], [-5.994, 2.007, 16.812], [-0.418, 4.948, 16.813], [-4.595, 0.517, 18.194], [-1.813, 0.539, 18.193], [-4.593, 3.482, 18.198], [-1.815, 3.458, 18.199], [-7.378, 0.527, 18.2], [-7.379, 3.473, 18.212], [-5.984, 1.998, 19.632], [-3.206, 1.998, 19.632], [-0.42, 1.998, 19.622], [-5.986, 4.954, 19.618], [-3.2, 4.953, 19.623], [-0.424, 4.954, 19.626], [-4.594, 0.518, 21.05], [-1.812, 0.52, 21.053], [-7.378, 0.518, 21.042], [-4.594, 3.477, 21.051], [-1.812, 3.476, 21.054], [-7.378, 3.478, 21.041], [-5.99, 1.997, 22.466], [-3.203, 1.996, 22.477], [-0.416, 1.997, 22.463], [-5.985, 4.952, 22.474], [-3.206, 4.953, 22.473], [-0.419, 4.952, 22.476]]}, "structure_relaxed_in_r2scan": {"lattice_angstrom": [[0.0, 5.905, 0.0], [-8.351, 0.0, 0.0], [1.384, -0.007, 39.967]], "species": ["Ni", "Ni", "Ni", "Ni", "Ni", "Ni", "Al", "Al", "Al", "Al", "Al", "Al", "Ni", "Ni", "Ni", "Ni", "Ni", "Ni", "Ga", "Ga", "Sb", "Sb", "As", "As", "Ga", "Ga", "Ga", "Ga", "Sb", "Sb", "As", "Ga", "As", "Ga", "Ga", "Sb", "Ga", "Sb", "As", "Ga", "As", "Ga", "Ga", "Sb", "Ga", "Sb", "As", "Ga", "As", "Ga", "Ga", "Sb", "Ga", "Sb", "As", "As", "Ga", "Ga", "Ga", "Sb", "Ga", "Sb", "Ga", "Ga", "As", "As", "Sb", "Sb", "Ga", "Ga", "Ni", "Ni", "Ni", "Ni", "Ni", "Ni", "Al", "Al", "Al", "Al", "Al", "Al", "Ni", "Ni", "Ni", "Ni", "Ni", "Ni", "Al", "Al", "Al", "Al", "Al", "Al", "Ni", "Ni", "Ni", "Ni", "Ni", "Ni", "Al", "Al", "Al", "Al", "Al", "Al"], "cartesian_positions_angstrom": [[-3.196, 3.472, -16.094], [-3.189, 0.539, -16.074], [-0.405, 3.486, -16.094], [-0.417, 0.525, -16.089], [-5.981, 3.475, -16.087], [-5.976, 0.534, -16.074], [-1.803, 2.015, -14.72], [-4.585, 4.952, -14.722], [-7.351, 2.004, -14.693], [-7.398, 4.957, -14.698], [-1.771, 4.951, -14.64], [-4.606, 2.005, -14.623], [-3.2, 3.514, -13.344], [-3.204, 0.487, -13.328], [-6.002, 3.585, -13.276], [-0.382, 3.398, -13.241], [-0.402, 0.604, -13.255], [-5.983, 0.408, -13.263], [-4.494, 4.98, -11.869], [-7.569, 4.975, -11.837], [-1.993, 1.973, -11.743], [-7.079, 1.971, -11.658], [-4.221, 4.398, -9.43], [-8.303, 4.566, -9.378], [-2.032, 3.161, -9.38], [-6.352, 3.08, -9.257], [-4.158, 5.772, -7.337], [-0.004, 5.847, -7.268], [-2.094, 1.499, -7.344], [-6.241, 1.433, -7.273], [-4.176, 4.429, -5.22], [-6.264, 3.055, -5.22], [-8.351, 4.429, -5.22], [-2.088, 3.055, -5.22], [-4.176, 5.803, -3.132], [-6.264, 1.476, -3.132], [-8.351, 5.803, -3.132], [-2.088, 1.476, -3.132], [-4.176, 4.429, -1.044], [-6.264, 3.055, -1.044], [-8.351, 4.429, -1.044], [-2.088, 3.055, -1.044], [-4.176, 5.803, 1.044], [-6.264, 1.476, 1.044], [-8.351, 5.803, 1.044], [-2.088, 1.476, 1.044], [-4.176, 4.429, 3.132], [-6.264, 3.055, 3.132], [-8.351, 4.429, 3.132], [-2.088, 3.055, 3.132], [-4.176, 5.803, 5.22], [-6.264, 1.476, 5.22], [-8.351, 5.803, 5.22], [-2.088, 1.476, 5.22], [-4.187, 4.417, 7.3], [-8.34, 4.442, 7.317], [-2.075, 3.072, 7.304], [-6.278, 3.04, 7.322], [-4.182, 5.837, 9.346], [-2.074, 1.437, 9.355], [-8.343, 5.777, 9.441], [-6.271, 1.49, 9.442], [-2.192, 3.074, 11.346], [-6.212, 3.16, 11.471], [-4.136, 4.567, 11.466], [-0.054, 4.387, 11.523], [-2.927, 1.967, 13.748], [-6.184, 1.975, 13.838], [-3.403, 4.968, 13.933], [-0.333, 4.969, 13.961], [-1.816, 0.407, 15.348], [-4.572, 3.395, 15.339], [-4.591, 0.596, 15.352], [-1.832, 3.572, 15.367], [-7.393, 0.48, 15.421], [-7.389, 3.508, 15.445], [-0.444, 1.998, 16.724], [-5.958, 4.946, 16.737], [-3.227, 4.951, 16.79], [-3.181, 1.997, 16.783], [-5.989, 2.008, 16.816], [-0.426, 4.947, 16.818], [-4.599, 0.523, 18.179], [-1.814, 0.524, 18.174], [-4.589, 3.476, 18.181], [-1.814, 3.471, 18.189], [-7.373, 0.529, 18.174], [-7.382, 3.47, 18.193], [-5.982, 1.998, 19.616], [-3.2, 1.996, 19.62], [-0.425, 1.994, 19.606], [-5.982, 4.952, 19.604], [-3.204, 4.954, 19.618], [-0.426, 4.954, 19.62], [-4.596, 0.522, 21.038], [-1.812, 0.523, 21.045], [-7.377, 0.528, 21.016], [-4.593, 3.474, 21.036], [-1.814, 3.472, 21.05], [-7.378, 3.469, 21.014], [-5.985, 1.996, 22.448], [-3.207, 1.995, 22.46], [-0.416, 1.997, 22.443], [-5.989, 4.953, 22.447], [-3.203, 4.954, 22.451], [-0.417, 4.953, 22.458]]}}, {"contact_face": "(210)", "contact_strains_percent": [3.1, -2.2], "area_angstrom2": 74.0, "formula": "Al38As18Ga37Ni39Sb18", "electron_barrier_eV": 0.27, "hole_barrier_eV": 0.14, "interface_energy_J_per_m2": 1.33, "rough_electron_barriers_at_the_semiconductors_upper_and_lower_faces_from_the_field_in_its_middle_eV": [0.4, 0.15], "k_mesh": [4, 2, 1], "largest_force_eV_per_angstrom": 0.041, "relaxation_settled": true, "thickest_mixed_layer_angstrom": 1.3, "contact_atoms": 77, "contact_atoms_over_3.6_angstrom_from_the_semiconductors": 45, "structure_from_the_learned_potential": {"lattice_angstrom": [[0.0, 5.905, 0.0], [-12.527, 0.0, 0.0], [4.483, -0.103, 37.726]], "species": ["Al", "Al", "Al", "Al", "Ni", "Ni", "Ni", "Ni", "Al", "Al", "Al", "Al", "Ni", "Ni", "Ni", "Ni", "Al", "Al", "Al", "Al", "Ni", "Ni", "Ga", "Ga", "Sb", "Ga", "Ga", "Sb", "Sb", "As", "Ga", "As", "As", "Ga", "Ga", "Ga", "Ga", "Ga", "Sb", "Sb", "Sb", "As", "Ga", "As", "Ga", "As", "Ga", "Ga", "Sb", "Ga", "Sb", "Ga", "Sb", "As", "Ga", "As", "Ga", "As", "Ga", "Ga", "Sb", "Ga", "Sb", "Ga", "Sb", "As", "Ga", "As", "Ga", "As", "Ga", "Ga", "Sb", "Ga", "Sb", "Ga", "Sb", "As", "As", "Ga", "As", "Ga", "Ga", "Ga", "Sb", "Ga", "Ga", "Sb", "Sb", "As", "Al", "Ga", "As", "Ni", "Ga", "Ga", "Al", "As", "Ni", "Ni", "Ni", "Ni", "Al", "Al", "Al", "Al", "Ni", "Ni", "Ni", "Ni", "Al", "Al", "Al", "Al", "Ni", "Ni", "Ni", "Ni", "Al", "Al", "Al", "Al", "Ni", "Ni", "Ni", "Ni", "Al", "Al", "Al", "Al", "Ni", "Ni", "Ni", "Ni", "Al", "Al", "Al", "Al", "Ni", "Ni", "Ni", "Ni", "Al", "Al", "Al", "Al", "Ni", "Ni", "Ni", "Ni"], "cartesian_positions_angstrom": [[-0.601, 4.827, -16.267], [-0.597, 1.919, -16.267], [-6.861, 1.926, -16.203], [-6.86, 4.839, -16.167], [-2.483, 6.294, -15.63], [-8.742, 0.456, -15.588], [-2.529, 3.428, -15.607], [-8.772, 3.357, -15.535], [-4.355, 1.876, -14.943], [-10.613, 4.908, -14.96], [-10.663, 1.867, -14.926], [-4.41, 4.896, -14.821], [-0.083, 6.267, -14.396], [-6.347, 0.478, -14.32], [-12.468, 3.405, -14.329], [-6.206, 3.326, -14.28], [-1.88, 1.94, -13.892], [-8.069, 4.827, -13.71], [-1.892, 4.838, -13.692], [-8.178, 1.91, -13.628], [-10.031, 3.466, -13.106], [-3.691, 3.37, -13.075], [-12.227, 1.784, -12.463], [-11.873, 4.914, -12.37], [-5.619, 1.886, -12.13], [-3.895, 5.345, -11.677], [-9.237, 5.045, -11.462], [-2.344, 1.704, -11.338], [-9.885, 1.684, -11.286], [-12.482, 4.5, -9.552], [-6.222, 2.999, -9.607], [-4.215, 4.489, -9.338], [-8.337, 4.369, -9.286], [-2.074, 3.239, -9.24], [-10.464, 3.093, -9.145], [-0.018, 5.754, -7.364], [-8.301, 5.825, -7.283], [-4.201, 5.847, -7.277], [-6.259, 1.53, -7.393], [-2.074, 1.477, -7.303], [-10.454, 1.391, -7.222], [-8.351, 4.429, -5.22], [-10.439, 3.055, -5.22], [-4.176, 4.429, -5.22], [-6.264, 3.055, -5.22], [-12.527, 4.429, -5.22], [-2.088, 3.055, -5.22], [-8.351, 5.803, -3.132], [-10.439, 1.476, -3.132], [-4.176, 5.803, -3.132], [-6.264, 1.476, -3.132], [-12.527, 5.803, -3.132], [-2.088, 1.476, -3.132], [-8.351, 4.429, -1.044], [-10.439, 3.055, -1.044], [-4.176, 4.429, -1.044], [-6.264, 3.055, -1.044], [-12.527, 4.429, -1.044], [-2.088, 3.055, -1.044], [-8.351, 5.803, 1.044], [-10.439, 1.476, 1.044], [-4.176, 5.803, 1.044], [-6.264, 1.476, 1.044], [-12.527, 5.803, 1.044], [-2.088, 1.476, 1.044], [-8.351, 4.429, 3.132], [-10.439, 3.055, 3.132], [-4.176, 4.429, 3.132], [-6.264, 3.055, 3.132], [-12.527, 4.429, 3.132], [-2.088, 3.055, 3.132], [-8.351, 5.803, 5.22], [-10.439, 1.476, 5.22], [-4.176, 5.803, 5.22], [-6.264, 1.476, 5.22], [-12.527, 5.803, 5.22], [-2.088, 1.476, 5.22], [-0.053, 4.399, 7.157], [-8.277, 4.373, 7.215], [-10.428, 3.195, 7.2], [-4.2, 4.437, 7.39], [-2.13, 3.013, 7.393], [-6.245, 2.933, 7.48], [-0.071, 5.908, 9.067], [-10.374, 1.404, 9.049], [-8.41, 5.564, 9.331], [-4.079, 5.88, 9.475], [-2.019, 1.626, 9.652], [-6.382, 1.343, 9.758], [-12.142, 4.253, 10.786], [-9.734, 4.782, 11.336], [-10.091, 2.051, 11.523], [-3.562, 4.726, 11.671], [-11.683, 0.308, 12.148], [-7.275, 1.808, 12.43], [-1.12, 1.784, 12.468], [-1.15, 4.753, 12.612], [-7.276, 4.791, 12.641], [-9.201, 0.34, 13.255], [-9.093, 3.294, 13.26], [-2.895, 3.176, 13.357], [-2.953, 0.384, 13.377], [-4.851, 4.76, 13.827], [-4.815, 1.802, 13.857], [-11.088, 4.722, 13.874], [-11.143, 1.841, 13.901], [-6.719, 3.221, 14.471], [-6.724, 0.398, 14.48], [-0.469, 0.293, 14.531], [-0.493, 3.301, 14.57], [-2.358, 4.757, 15.197], [-8.621, 1.802, 15.171], [-8.593, 4.772, 15.158], [-2.346, 1.794, 15.227], [-10.507, 3.285, 15.756], [-4.262, 3.305, 15.777], [-4.253, 0.304, 15.801], [-10.498, 0.325, 15.788], [-12.384, 1.799, 16.431], [-6.116, 1.807, 16.421], [-12.384, 4.758, 16.441], [-6.125, 4.757, 16.404], [-8.0, 0.318, 17.062], [-1.733, 0.324, 17.111], [-7.999, 3.29, 17.049], [-1.73, 3.278, 17.097], [-9.886, 1.807, 17.682], [-3.624, 1.803, 17.705], [-9.89, 4.753, 17.685], [-3.621, 4.755, 17.712], [-5.5, 0.324, 18.325], [-11.765, 0.329, 18.324], [-5.495, 3.28, 18.332], [-11.767, 3.273, 18.337], [-7.379, 1.802, 18.95], [-1.114, 1.797, 18.997], [-7.378, 4.754, 18.956], [-1.116, 4.759, 18.996], [-2.995, 0.322, 19.633], [-9.27, 0.326, 19.576], [-2.992, 3.282, 19.612], [-9.273, 3.274, 19.57], [-4.879, 1.806, 20.236], [-11.151, 1.802, 20.231], [-4.873, 4.751, 20.249], [-11.157, 4.755, 20.216], [-0.491, 0.309, 20.934], [-6.759, 0.326, 20.87], [-0.502, 3.288, 20.881], [-6.762, 3.272, 20.84]]}, "structure_relaxed_in_r2scan": {"lattice_angstrom": [[0.0, 5.905, 0.0], [-12.527, 0.0, 0.0], [4.466, -0.091, 37.701]], "species": ["Al", "Al", "Al", "Al", "Ni", "Ni", "Ni", "Ni", "Al", "Al", "Al", "Al", "Ni", "Ni", "Ni", "Ni", "Al", "Al", "Al", "Al", "Ni", "Ni", "Ga", "Ga", "Sb", "Ga", "Ga", "Sb", "Sb", "As", "Ga", "As", "As", "Ga", "Ga", "Ga", "Ga", "Ga", "Sb", "Sb", "Sb", "As", "Ga", "As", "Ga", "As", "Ga", "Ga", "Sb", "Ga", "Sb", "Ga", "Sb", "As", "Ga", "As", "Ga", "As", "Ga", "Ga", "Sb", "Ga", "Sb", "Ga", "Sb", "As", "Ga", "As", "Ga", "As", "Ga", "Ga", "Sb", "Ga", "Sb", "Ga", "Sb", "As", "As", "Ga", "As", "Ga", "Ga", "Ga", "Sb", "Ga", "Ga", "Sb", "Sb", "As", "Al", "Ga", "As", "Ni", "Ga", "Ga", "Al", "As", "Ni", "Ni", "Ni", "Ni", "Al", "Al", "Al", "Al", "Ni", "Ni", "Ni", "Ni", "Al", "Al", "Al", "Al", "Ni", "Ni", "Ni", "Ni", "Al", "Al", "Al", "Al", "Ni", "Ni", "Ni", "Ni", "Al", "Al", "Al", "Al", "Ni", "Ni", "Ni", "Ni", "Al", "Al", "Al", "Al", "Ni", "Ni", "Ni", "Ni", "Al", "Al", "Al", "Al", "Ni", "Ni", "Ni", "Ni"], "cartesian_positions_angstrom": [[-0.602, 4.817, -16.267], [-0.604, 1.905, -16.267], [-6.857, 1.918, -16.188], [-6.86, 4.823, -16.159], [-2.481, 6.272, -15.607], [-8.737, 0.451, -15.593], [-2.541, 3.429, -15.606], [-8.779, 3.339, -15.531], [-4.346, 1.866, -14.934], [-10.605, 4.892, -14.971], [-10.663, 1.858, -14.933], [-4.409, 4.883, -14.819], [-0.076, 6.253, -14.391], [-6.33, 0.485, -14.288], [-12.464, 3.398, -14.352], [-6.185, 3.3, -14.242], [-1.86, 1.937, -13.899], [-8.062, 4.821, -13.728], [-1.893, 4.822, -13.692], [-8.191, 1.889, -13.634], [-10.017, 3.45, -13.1], [-3.694, 3.35, -13.064], [-12.194, 1.805, -12.494], [-11.874, 4.91, -12.436], [-5.596, 1.852, -12.111], [-3.874, 5.322, -11.677], [-9.269, 5.032, -11.468], [-2.372, 1.727, -11.356], [-9.885, 1.681, -11.273], [-12.489, 4.527, -9.575], [-6.225, 3.006, -9.6], [-4.216, 4.488, -9.324], [-8.344, 4.381, -9.287], [-2.068, 3.242, -9.24], [-10.482, 3.114, -9.14], [-0.021, 5.752, -7.364], [-8.306, 5.831, -7.278], [-4.209, 5.851, -7.268], [-6.264, 1.531, -7.388], [-2.077, 1.474, -7.306], [-10.462, 1.398, -7.226], [-8.351, 4.429, -5.22], [-10.439, 3.055, -5.22], [-4.176, 4.429, -5.22], [-6.264, 3.055, -5.22], [-12.527, 4.429, -5.22], [-2.088, 3.055, -5.22], [-8.351, 5.803, -3.132], [-10.439, 1.476, -3.132], [-4.176, 5.803, -3.132], [-6.264, 1.476, -3.132], [-12.527, 5.803, -3.132], [-2.088, 1.476, -3.132], [-8.351, 4.429, -1.044], [-10.439, 3.055, -1.044], [-4.176, 4.429, -1.044], [-6.264, 3.055, -1.044], [-12.527, 4.429, -1.044], [-2.088, 3.055, -1.044], [-8.351, 5.803, 1.044], [-10.439, 1.476, 1.044], [-4.176, 5.803, 1.044], [-6.264, 1.476, 1.044], [-12.527, 5.803, 1.044], [-2.088, 1.476, 1.044], [-8.351, 4.429, 3.132], [-10.439, 3.055, 3.132], [-4.176, 4.429, 3.132], [-6.264, 3.055, 3.132], [-12.527, 4.429, 3.132], [-2.088, 3.055, 3.132], [-8.351, 5.803, 5.22], [-10.439, 1.476, 5.22], [-4.176, 5.803, 5.22], [-6.264, 1.476, 5.22], [-12.527, 5.803, 5.22], [-2.088, 1.476, 5.22], [-0.058, 4.398, 7.161], [-8.28, 4.371, 7.208], [-10.433, 3.196, 7.203], [-4.202, 4.455, 7.395], [-2.137, 3.035, 7.393], [-6.246, 2.936, 7.489], [-0.059, 5.908, 9.073], [-10.361, 1.4, 9.049], [-8.416, 5.537, 9.338], [-4.11, 5.905, 9.484], [-2.012, 1.624, 9.662], [-6.416, 1.353, 9.788], [-12.141, 4.225, 10.799], [-9.72, 4.732, 11.337], [-10.072, 2.036, 11.524], [-3.543, 4.72, 11.671], [-11.678, 0.318, 12.116], [-7.27, 1.794, 12.447], [-1.121, 1.778, 12.44], [-1.156, 4.744, 12.608], [-7.248, 4.78, 12.591], [-9.195, 0.329, 13.257], [-9.082, 3.287, 13.253], [-2.876, 3.15, 13.373], [-2.949, 0.39, 13.367], [-4.838, 4.75, 13.823], [-4.824, 1.803, 13.849], [-11.076, 4.717, 13.853], [-11.126, 1.829, 13.895], [-6.731, 3.243, 14.446], [-6.732, 0.369, 14.458], [-0.455, 0.285, 14.518], [-0.484, 3.302, 14.55], [-2.358, 4.754, 15.183], [-8.618, 1.798, 15.157], [-8.594, 4.767, 15.142], [-2.339, 1.784, 15.231], [-10.504, 3.286, 15.742], [-4.259, 3.3, 15.76], [-4.257, 0.306, 15.777], [-10.501, 0.314, 15.745], [-12.378, 1.793, 16.422], [-6.114, 1.8, 16.399], [-12.377, 4.757, 16.433], [-6.127, 4.76, 16.383], [-8.004, 0.329, 17.03], [-1.728, 0.312, 17.096], [-7.992, 3.278, 17.009], [-1.715, 3.285, 17.072], [-9.884, 1.805, 17.666], [-3.622, 1.802, 17.696], [-9.886, 4.75, 17.666], [-3.616, 4.752, 17.701], [-5.497, 0.311, 18.314], [-11.755, 0.336, 18.314], [-5.506, 3.295, 18.299], [-11.759, 3.263, 18.319], [-7.388, 1.804, 18.925], [-1.117, 1.796, 18.98], [-7.389, 4.753, 18.932], [-1.114, 4.756, 18.985], [-2.998, 0.324, 19.625], [-9.28, 0.326, 19.566], [-2.993, 3.278, 19.6], [-9.29, 3.277, 19.559], [-4.893, 1.812, 20.212], [-11.162, 1.798, 20.221], [-4.885, 4.747, 20.23], [-11.171, 4.758, 20.198], [-0.511, 0.309, 20.938], [-6.784, 0.328, 20.848], [-0.511, 3.288, 20.889], [-6.784, 3.272, 20.832]]}}, {"contact_face": "(110)", "contact_strains_percent": [3.1, 3.1], "area_angstrom2": 49.3, "formula": "Al29As11Ga24Ni29Sb12", "electron_barrier_eV": -0.09, "hole_barrier_eV": 0.51, "interface_energy_J_per_m2": 1.14, "k_mesh": [4, 4, 1], "largest_force_eV_per_angstrom": 0.044, "relaxation_settled": true, "thickest_mixed_layer_angstrom": 0.1, "contact_atoms": 58, "contact_atoms_over_3.6_angstrom_from_the_semiconductors": 40, "structure_from_the_learned_potential": {"lattice_angstrom": [[4.176, 5.905, 0.0], [-4.176, 5.905, 0.0], [-1.528, 0.291, 39.11]], "species": ["Ni", "Ni", "Al", "Al", "Ni", "Ni", "Al", "Al", "Al", "Al", "Ni", "Ni", "Al", "Al", "Ni", "Ni", "Ga", "Ga", "Sb", "Sb", "As", "As", "Ga", "Ga", "Ga", "Ga", "Sb", "Sb", "As", "Ga", "As", "Ga", "Ga", "Sb", "Ga", "Sb", "As", "Ga", "As", "Ga", "Ga", "Sb", "Ga", "Sb", "As", "Ga", "As", "Ga", "Ga", "Sb", "Ga", "Sb", "As", "As", "Ga", "Ga", "Ga", "Ga", "Sb", "Sb", "Ga", "Al", "Ga", "Ni", "As", "Al", "Ni", "Ni", "Al", "Ni", "Ni", "Al", "Al", "Ni", "Ni", "Ni", "Al", "Ni", "Al", "Al", "Al", "Ni", "Al", "Ni", "Al", "Ni", "Al", "Ni", "Al", "Ni", "Al", "Ni", "Al", "Ni", "Al", "Ni", "Al", "Ni", "Al", "Ni", "Al", "Ni", "Al", "Ni", "Al"], "cartesian_positions_angstrom": [[-0.504, 2.836, -15.705], [-0.504, 8.742, -15.706], [1.566, 7.216, -15.706], [-2.61, 7.216, -15.706], [3.617, 5.748, -15.692], [-0.558, 5.748, -15.692], [1.555, 4.298, -15.673], [-2.62, 4.298, -15.673], [-0.503, 1.376, -13.808], [-0.503, 7.282, -13.808], [1.602, 8.682, -13.77], [1.602, 2.777, -13.77], [-0.544, 4.257, -13.682], [-0.544, 10.162, -13.682], [1.428, 5.723, -13.678], [-2.748, 5.723, -13.678], [0.046, 5.692, -11.506], [0.046, 11.598, -11.506], [2.069, 7.452, -11.549], [-2.106, 7.452, -11.549], [0.0, 4.443, -9.374], [0.001, 10.348, -9.374], [2.091, 9.0, -9.38], [-2.084, 9.001, -9.38], [0.003, 5.811, -7.283], [0.002, 11.716, -7.284], [-2.085, 7.382, -7.324], [2.091, 7.382, -7.322], [0.0, 10.334, -5.22], [2.088, 3.055, -5.22], [0.0, 4.429, -5.22], [-2.088, 3.055, -5.22], [0.0, 11.708, -3.132], [-2.088, 7.381, -3.132], [0.0, 5.803, -3.132], [2.088, 7.381, -3.132], [0.0, 10.334, -1.044], [2.088, 3.055, -1.044], [0.0, 4.429, -1.044], [-2.088, 3.055, -1.044], [0.0, 11.708, 1.044], [-2.088, 7.381, 1.044], [0.0, 5.803, 1.044], [2.088, 7.381, 1.044], [0.0, 10.334, 3.132], [2.088, 3.055, 3.132], [0.0, 4.429, 3.132], [-2.088, 3.055, 3.132], [0.0, 11.708, 5.22], [-2.088, 7.381, 5.22], [0.0, 5.803, 5.22], [2.088, 7.381, 5.22], [-0.0, 4.407, 7.246], [0.0, 10.301, 7.291], [2.101, 8.952, 7.308], [-2.099, 8.931, 7.355], [-0.011, 5.653, 9.333], [0.014, 11.648, 9.333], [2.052, 7.446, 9.478], [-2.074, 7.511, 9.614], [-0.178, 4.566, 11.494], [-0.009, 1.747, 11.495], [-0.023, 7.475, 11.566], [1.993, 8.914, 11.589], [0.066, 10.527, 11.602], [2.131, 4.572, 13.35], [0.031, 3.126, 13.415], [-4.106, 6.195, 13.416], [-2.091, 4.615, 13.44], [0.018, 6.017, 13.468], [0.018, 8.903, 13.506], [2.117, 7.501, 13.508], [-2.06, 7.542, 13.52], [2.137, 6.013, 15.389], [-2.021, 9.064, 15.412], [-2.074, 6.03, 15.432], [0.035, 10.496, 15.437], [2.108, 9.035, 15.452], [0.032, 4.573, 15.46], [0.031, 1.656, 15.458], [0.036, 7.511, 15.476], [0.028, 6.053, 17.449], [2.126, 4.584, 17.436], [0.044, 9.004, 17.448], [2.123, 7.523, 17.424], [0.036, 11.972, 17.435], [-2.057, 4.584, 17.45], [0.031, 3.104, 17.444], [-2.053, 7.544, 17.42], [-2.05, 6.065, 19.431], [0.035, 4.578, 19.433], [-2.055, 9.006, 19.424], [0.035, 7.533, 19.434], [2.128, 6.059, 19.426], [0.035, 10.487, 19.428], [2.116, 9.002, 19.431], [0.035, 1.629, 19.432], [0.044, 11.958, 21.42], [-2.055, 4.584, 21.413], [0.024, 3.106, 21.427], [-2.053, 7.534, 21.425], [0.043, 6.052, 21.422], [2.122, 4.584, 21.412], [0.026, 9.012, 21.427], [2.123, 7.53, 21.426]]}, "structure_relaxed_in_r2scan": {"lattice_angstrom": [[4.176, 5.905, 0.0], [-4.176, 5.905, 0.0], [-1.525, 0.294, 39.074]], "species": ["Ni", "Ni", "Al", "Al", "Ni", "Ni", "Al", "Al", "Al", "Al", "Ni", "Ni", "Al", "Al", "Ni", "Ni", "Ga", "Ga", "Sb", "Sb", "As", "As", "Ga", "Ga", "Ga", "Ga", "Sb", "Sb", "As", "Ga", "As", "Ga", "Ga", "Sb", "Ga", "Sb", "As", "Ga", "As", "Ga", "Ga", "Sb", "Ga", "Sb", "As", "Ga", "As", "Ga", "Ga", "Sb", "Ga", "Sb", "As", "As", "Ga", "Ga", "Ga", "Ga", "Sb", "Sb", "Ga", "Al", "Ga", "Ni", "As", "Al", "Ni", "Ni", "Al", "Ni", "Ni", "Al", "Al", "Ni", "Ni", "Ni", "Al", "Ni", "Al", "Al", "Al", "Ni", "Al", "Ni", "Al", "Ni", "Al", "Ni", "Al", "Ni", "Al", "Ni", "Al", "Ni", "Al", "Ni", "Al", "Ni", "Al", "Ni", "Al", "Ni", "Al", "Ni", "Al"], "cartesian_positions_angstrom": [[-0.516, 2.828, -15.687], [-0.504, 8.737, -15.679], [1.559, 7.216, -15.701], [-2.618, 7.223, -15.699], [3.613, 5.759, -15.684], [-0.572, 5.759, -15.686], [1.552, 4.3, -15.652], [-2.625, 4.3, -15.65], [-0.499, 1.373, -13.791], [-0.501, 7.277, -13.79], [1.604, 8.655, -13.744], [1.604, 2.755, -13.743], [-0.548, 4.265, -13.688], [-0.549, 10.173, -13.685], [1.436, 5.745, -13.682], [-2.735, 5.746, -13.683], [0.062, 5.682, -11.502], [0.06, 11.588, -11.502], [2.083, 7.429, -11.521], [-2.093, 7.429, -11.521], [0.003, 4.446, -9.356], [0.003, 10.351, -9.357], [2.091, 9.011, -9.386], [-2.086, 9.011, -9.384], [0.004, 5.815, -7.285], [0.003, 11.721, -7.286], [-2.085, 7.391, -7.323], [2.09, 7.392, -7.323], [0.0, 10.334, -5.22], [2.088, 3.055, -5.22], [0.0, 4.429, -5.22], [-2.088, 3.055, -5.22], [0.0, 11.708, -3.132], [-2.088, 7.381, -3.132], [0.0, 5.803, -3.132], [2.088, 7.381, -3.132], [0.0, 10.334, -1.044], [2.088, 3.055, -1.044], [0.0, 4.429, -1.044], [-2.088, 3.055, -1.044], [0.0, 11.708, 1.044], [-2.088, 7.381, 1.044], [0.0, 5.803, 1.044], [2.088, 7.381, 1.044], [0.0, 10.334, 3.132], [2.088, 3.055, 3.132], [0.0, 4.429, 3.132], [-2.088, 3.055, 3.132], [0.0, 11.708, 5.22], [-2.088, 7.381, 5.22], [0.0, 5.803, 5.22], [2.088, 7.381, 5.22], [0.009, 4.393, 7.223], [0.009, 10.282, 7.263], [2.112, 8.939, 7.324], [-2.092, 8.914, 7.373], [0.002, 5.618, 9.335], [0.024, 11.625, 9.328], [2.062, 7.415, 9.476], [-2.058, 7.487, 9.63], [-0.14, 4.564, 11.527], [-0.005, 1.76, 11.52], [-0.012, 7.495, 11.6], [2.013, 8.915, 11.571], [0.112, 10.523, 11.597], [2.122, 4.571, 13.367], [0.015, 3.12, 13.442], [-4.11, 6.165, 13.424], [-2.084, 4.628, 13.443], [0.01, 6.02, 13.477], [0.014, 8.944, 13.508], [2.124, 7.508, 13.52], [-2.068, 7.554, 13.536], [2.123, 6.016, 15.388], [-2.018, 9.069, 15.421], [-2.062, 6.046, 15.439], [0.039, 10.507, 15.448], [2.119, 9.038, 15.436], [0.035, 4.573, 15.467], [0.031, 1.647, 15.464], [0.039, 7.526, 15.475], [0.024, 6.06, 17.436], [2.125, 4.59, 17.439], [0.05, 9.012, 17.448], [2.127, 7.525, 17.417], [0.042, 11.973, 17.441], [-2.055, 4.587, 17.445], [0.028, 3.107, 17.446], [-2.051, 7.549, 17.422], [-2.045, 6.068, 19.435], [0.041, 4.58, 19.414], [-2.056, 9.013, 19.414], [0.035, 7.538, 19.426], [2.14, 6.06, 19.424], [0.035, 10.488, 19.419], [2.106, 9.01, 19.408], [0.032, 1.635, 19.428], [0.051, 11.957, 21.406], [-2.054, 4.582, 21.4], [0.017, 3.119, 21.417], [-2.055, 7.543, 21.406], [0.044, 6.048, 21.398], [2.12, 4.584, 21.401], [0.022, 9.02, 21.421], [2.122, 7.536, 21.402]]}}, {"contact_face": "(110)", "contact_strains_percent": [3.1, 3.1], "area_angstrom2": 74.0, "formula": "Al40As17Ga38Ni42Sb18", "electron_barrier_eV": 0.11, "hole_barrier_eV": 0.3, "interface_energy_J_per_m2": 1.19, "rough_electron_barriers_at_the_semiconductors_upper_and_lower_faces_from_the_field_in_its_middle_eV": [0.24, -0.01], "k_mesh": [4, 4, 1], "largest_force_eV_per_angstrom": 0.041, "relaxation_settled": true, "thickest_mixed_layer_angstrom": 0.0, "contact_atoms": 82, "contact_atoms_over_3.6_angstrom_from_the_semiconductors": 52, "structure_from_the_learned_potential": {"lattice_angstrom": [[4.176, 5.905, 0.0], [-8.351, 5.905, 0.0], [-0.625, -3.976, 39.011]], "species": ["Ni", "Al", "Al", "Ni", "Al", "Ni", "Al", "Al", "Ni", "Ni", "Ni", "Al", "Ni", "Al", "Ni", "Ni", "Al", "Al", "Ni", "Al", "Al", "Ni", "Ga", "Ni", "Ga", "Ga", "Sb", "Ga", "Sb", "Sb", "As", "As", "As", "Ga", "Ga", "Ga", "Ga", "Ga", "Ga", "Sb", "Sb", "Sb", "As", "Ga", "As", "Ga", "As", "Ga", "Ga", "Sb", "Ga", "Sb", "Ga", "Sb", "As", "Ga", "As", "Ga", "As", "Ga", "Ga", "Sb", "Ga", "Sb", "Ga", "Sb", "As", "Ga", "As", "Ga", "As", "Ga", "Ga", "Sb", "Ga", "Sb", "Ga", "Sb", "As", "As", "As", "Ga", "Ga", "Ga", "Ga", "Sb", "Ga", "Ga", "Sb", "Sb", "Ga", "As", "Ga", "Ga", "As", "Ga", "Al", "Ni", "Ni", "Al", "Ni", "Al", "Al", "Al", "Ni", "Ni", "Ni", "Ni", "Ni", "Al", "Al", "Ni", "Ni", "Al", "Al", "Ni", "Ni", "Al", "Al", "Ni", "Al", "Ni", "Al", "Ni", "Al", "Ni", "Al", "Ni", "Al", "Ni", "Al", "Ni", "Al", "Ni", "Al", "Ni", "Al", "Ni", "Al", "Ni", "Al", "Ni", "Al", "Ni", "Al", "Ni", "Al", "Ni", "Al", "Ni", "Al", "Ni", "Al", "Ni", "Al"], "cartesian_positions_angstrom": [[3.484, 6.282, -15.755], [-4.107, 5.776, -15.728], [-2.72, 10.718, -15.732], [-6.169, 7.237, -15.742], [1.39, 7.723, -15.717], [-0.657, 9.188, -15.711], [-5.522, 9.703, -15.709], [0.072, 2.825, -15.692], [0.725, 5.26, -15.662], [-3.386, 8.282, -15.682], [-2.019, 4.318, -15.632], [-1.332, 6.763, -15.617], [-1.444, 2.31, -13.839], [-7.64, 6.783, -13.858], [-5.466, 5.31, -13.796], [-4.099, 10.295, -13.767], [2.172, 5.693, -13.77], [-4.763, 7.818, -13.768], [-2.856, 6.228, -13.714], [-3.477, 3.812, -13.707], [-2.045, 8.856, -13.687], [1.535, 3.223, -13.692], [-0.625, 4.644, -13.608], [0.102, 7.312, -13.628], [-4.248, 5.718, -11.677], [-4.205, 11.355, -11.589], [2.137, 7.45, -11.53], [0.146, 5.644, -11.427], [-1.941, 7.29, -11.476], [-6.362, 7.504, -11.491], [-4.194, 4.486, -9.468], [-4.167, 10.308, -9.362], [0.019, 4.42, -9.308], [-2.076, 8.973, -9.412], [-2.111, 3.124, -9.389], [-6.267, 8.984, -9.32], [-4.164, 5.798, -7.317], [-4.176, 11.719, -7.294], [-0.0, 5.826, -7.264], [2.085, 7.394, -7.334], [-2.084, 7.387, -7.322], [-6.253, 7.355, -7.293], [-4.176, 4.429, -5.22], [-2.088, 8.96, -5.22], [-4.176, 10.334, -5.22], [2.088, 3.055, -5.22], [0.0, 4.429, -5.22], [-2.088, 3.055, -5.22], [-4.176, 5.803, -3.132], [-2.088, 7.381, -3.132], [-4.176, 11.708, -3.132], [-6.264, 7.381, -3.132], [0.0, 5.803, -3.132], [2.088, 7.381, -3.132], [-4.176, 4.429, -1.044], [-2.088, 8.96, -1.044], [-4.176, 10.334, -1.044], [2.088, 3.055, -1.044], [0.0, 4.429, -1.044], [-2.088, 3.055, -1.044], [-4.176, 5.803, 1.044], [-2.088, 7.381, 1.044], [-4.176, 11.708, 1.044], [-6.264, 7.381, 1.044], [0.0, 5.803, 1.044], [2.088, 7.381, 1.044], [-4.176, 4.429, 3.132], [-2.088, 8.96, 3.132], [-4.176, 10.334, 3.132], [2.088, 3.055, 3.132], [0.0, 4.429, 3.132], [-2.088, 3.055, 3.132], [-4.176, 5.803, 5.22], [-2.088, 7.381, 5.22], [-4.176, 11.708, 5.22], [-6.264, 7.381, 5.22], [0.0, 5.803, 5.22], [2.088, 7.381, 5.22], [0.028, 4.35, 7.193], [-4.192, 4.526, 7.33], [-4.178, 10.289, 7.329], [-2.12, 3.113, 7.266], [-2.035, 8.975, 7.332], [-6.27, 8.859, 7.385], [0.081, 5.48, 9.349], [2.001, 7.361, 9.292], [-4.277, 6.065, 9.347], [-4.187, 11.756, 9.346], [-1.912, 7.256, 9.367], [-6.413, 7.594, 9.71], [0.666, 3.909, 11.247], [-4.197, 4.679, 11.371], [-2.117, 2.839, 11.507], [-0.758, 8.016, 11.577], [-4.605, 10.618, 11.627], [-3.989, 8.616, 13.175], [-6.814, 7.68, 13.235], [2.0, 4.256, 13.24], [-0.558, 3.258, 13.266], [2.914, 6.673, 13.306], [-4.697, 6.193, 13.348], [-2.599, 4.809, 13.374], [0.074, 5.75, 13.378], [-1.328, 9.743, 13.469], [-3.291, 11.275, 13.456], [0.818, 8.05, 13.463], [-1.93, 7.269, 13.513], [-5.416, 8.209, 15.23], [0.129, 1.314, 15.297], [-4.772, 10.646, 15.3], [0.82, 3.75, 15.314], [1.532, 6.192, 15.332], [-3.993, 4.233, 15.354], [-1.938, 2.77, 15.341], [-6.093, 5.758, 15.358], [-2.719, 9.196, 15.365], [-1.273, 5.245, 15.373], [-3.37, 6.702, 15.373], [-0.564, 7.71, 15.423], [2.202, 4.271, 17.32], [2.918, 6.716, 17.32], [-1.976, 7.219, 17.358], [-1.266, 9.676, 17.335], [-0.552, 3.265, 17.318], [0.135, 5.736, 17.343], [-3.352, 11.139, 17.318], [-6.823, 7.706, 17.294], [-4.744, 6.221, 17.351], [-4.079, 8.684, 17.325], [0.84, 8.207, 17.359], [-2.644, 4.749, 17.361], [-5.46, 8.189, 19.309], [-4.75, 10.653, 19.316], [-1.254, 5.26, 19.341], [-0.555, 7.711, 19.336], [0.125, 1.301, 19.313], [0.819, 3.766, 19.327], [-2.656, 9.177, 19.319], [-6.148, 5.731, 19.32], [-4.046, 4.265, 19.332], [-3.358, 6.724, 19.335], [1.526, 6.229, 19.335], [-1.948, 2.786, 19.33], [-4.76, 6.234, 21.313], [-4.054, 8.688, 21.298], [-0.596, 3.284, 21.327], [0.144, 5.74, 21.339], [-3.357, 11.133, 21.314], [-6.868, 7.692, 21.308], [-1.95, 7.231, 21.31], [-1.244, 9.683, 21.31], [0.852, 8.2, 21.335], [-2.655, 4.761, 21.315], [2.217, 4.245, 21.318], [2.909, 6.715, 21.335]]}, "structure_relaxed_in_r2scan": {"lattice_angstrom": [[4.176, 5.905, 0.0], [-8.351, 5.905, 0.0], [-0.637, -3.953, 38.992]], "species": ["Ni", "Al", "Al", "Ni", "Al", "Ni", "Al", "Al", "Ni", "Ni", "Ni", "Al", "Ni", "Al", "Ni", "Ni", "Al", "Al", "Ni", "Al", "Al", "Ni", "Ga", "Ni", "Ga", "Ga", "Sb", "Ga", "Sb", "Sb", "As", "As", "As", "Ga", "Ga", "Ga", "Ga", "Ga", "Ga", "Sb", "Sb", "Sb", "As", "Ga", "As", "Ga", "As", "Ga", "Ga", "Sb", "Ga", "Sb", "Ga", "Sb", "As", "Ga", "As", "Ga", "As", "Ga", "Ga", "Sb", "Ga", "Sb", "Ga", "Sb", "As", "Ga", "As", "Ga", "As", "Ga", "Ga", "Sb", "Ga", "Sb", "Ga", "Sb", "As", "As", "As", "Ga", "Ga", "Ga", "Ga", "Sb", "Ga", "Ga", "Sb", "Sb", "Ga", "As", "Ga", "Ga", "As", "Ga", "Al", "Ni", "Ni", "Al", "Ni", "Al", "Al", "Al", "Ni", "Ni", "Ni", "Ni", "Ni", "Al", "Al", "Ni", "Ni", "Al", "Al", "Ni", "Ni", "Al", "Al", "Ni", "Al", "Ni", "Al", "Ni", "Al", "Ni", "Al", "Ni", "Al", "Ni", "Al", "Ni", "Al", "Ni", "Al", "Ni", "Al", "Ni", "Al", "Ni", "Al", "Ni", "Al", "Ni", "Al", "Ni", "Al", "Ni", "Al", "Ni", "Al", "Ni", "Al", "Ni", "Al"], "cartesian_positions_angstrom": [[3.482, 6.248, -15.748], [-4.07, 5.759, -15.723], [-2.721, 10.689, -15.713], [-6.139, 7.191, -15.741], [1.406, 7.699, -15.712], [-0.633, 9.171, -15.68], [-5.525, 9.676, -15.692], [0.1, 2.803, -15.677], [0.734, 5.256, -15.689], [-3.385, 8.266, -15.671], [-1.998, 4.278, -15.624], [-1.32, 6.739, -15.615], [-1.424, 2.308, -13.828], [-7.62, 6.748, -13.872], [-5.448, 5.264, -13.82], [-4.112, 10.278, -13.747], [2.168, 5.669, -13.776], [-4.764, 7.765, -13.78], [-2.819, 6.209, -13.704], [-3.445, 3.791, -13.681], [-2.045, 8.822, -13.677], [1.558, 3.18, -13.667], [-0.575, 4.642, -13.627], [0.134, 7.265, -13.64], [-4.282, 5.731, -11.691], [-4.202, 11.391, -11.586], [2.121, 7.438, -11.518], [0.067, 5.716, -11.407], [-2.033, 7.312, -11.425], [-6.38, 7.528, -11.474], [-4.213, 4.501, -9.466], [-4.183, 10.333, -9.344], [-0.006, 4.44, -9.308], [-2.098, 9.006, -9.39], [-2.136, 3.139, -9.403], [-6.28, 9.013, -9.317], [-4.173, 5.799, -7.319], [-4.184, 11.729, -7.286], [-0.006, 5.832, -7.263], [2.079, 7.409, -7.34], [-2.093, 7.395, -7.32], [-6.259, 7.37, -7.296], [-4.176, 4.429, -5.22], [-2.088, 8.96, -5.22], [-4.176, 10.334, -5.22], [2.088, 3.055, -5.22], [0.0, 4.429, -5.22], [-2.088, 3.055, -5.22], [-4.176, 5.803, -3.132], [-2.088, 7.381, -3.132], [-4.176, 11.708, -3.132], [-6.264, 7.381, -3.132], [0.0, 5.803, -3.132], [2.088, 7.381, -3.132], [-4.176, 4.429, -1.044], [-2.088, 8.96, -1.044], [-4.176, 10.334, -1.044], [2.088, 3.055, -1.044], [0.0, 4.429, -1.044], [-2.088, 3.055, -1.044], [-4.176, 5.803, 1.044], [-2.088, 7.381, 1.044], [-4.176, 11.708, 1.044], [-6.264, 7.381, 1.044], [0.0, 5.803, 1.044], [2.088, 7.381, 1.044], [-4.176, 4.429, 3.132], [-2.088, 8.96, 3.132], [-4.176, 10.334, 3.132], [2.088, 3.055, 3.132], [0.0, 4.429, 3.132], [-2.088, 3.055, 3.132], [-4.176, 5.803, 5.22], [-2.088, 7.381, 5.22], [-4.176, 11.708, 5.22], [-6.264, 7.381, 5.22], [0.0, 5.803, 5.22], [2.088, 7.381, 5.22], [0.038, 4.342, 7.176], [-4.188, 4.524, 7.324], [-4.166, 10.289, 7.324], [-2.113, 3.112, 7.273], [-2.031, 8.962, 7.345], [-6.261, 8.858, 7.384], [0.115, 5.472, 9.341], [2.032, 7.348, 9.286], [-4.258, 6.054, 9.358], [-4.17, 11.743, 9.354], [-1.892, 7.236, 9.382], [-6.401, 7.599, 9.72], [0.68, 3.875, 11.244], [-4.214, 4.623, 11.364], [-2.111, 2.824, 11.503], [-0.77, 8.02, 11.597], [-4.608, 10.579, 11.615], [-3.993, 8.612, 13.183], [-6.82, 7.689, 13.26], [2.005, 4.266, 13.243], [-0.56, 3.273, 13.276], [2.914, 6.669, 13.317], [-4.702, 6.176, 13.354], [-2.605, 4.805, 13.357], [0.076, 5.755, 13.357], [-1.364, 9.741, 13.47], [-3.312, 11.283, 13.453], [0.838, 8.026, 13.461], [-1.949, 7.27, 13.516], [-5.409, 8.207, 15.238], [0.134, 1.326, 15.298], [-4.776, 10.653, 15.302], [0.825, 3.751, 15.31], [1.504, 6.194, 15.336], [-3.994, 4.233, 15.326], [-1.936, 2.774, 15.331], [-6.11, 5.759, 15.353], [-2.736, 9.184, 15.37], [-1.272, 5.255, 15.326], [-3.38, 6.701, 15.366], [-0.57, 7.715, 15.414], [2.186, 4.306, 17.312], [2.918, 6.722, 17.313], [-1.999, 7.24, 17.356], [-1.27, 9.682, 17.316], [-0.551, 3.258, 17.303], [0.114, 5.743, 17.34], [-3.357, 11.146, 17.313], [-6.822, 7.718, 17.29], [-4.744, 6.231, 17.345], [-4.092, 8.701, 17.331], [0.84, 8.214, 17.333], [-2.645, 4.754, 17.342], [-5.466, 8.2, 19.315], [-4.759, 10.662, 19.307], [-1.263, 5.272, 19.342], [-0.559, 7.716, 19.325], [0.133, 1.304, 19.303], [0.813, 3.776, 19.322], [-2.663, 9.188, 19.318], [-6.147, 5.738, 19.314], [-4.055, 4.269, 19.313], [-3.363, 6.728, 19.335], [1.522, 6.237, 19.322], [-1.952, 2.793, 19.313], [-4.767, 6.23, 21.32], [-4.054, 8.689, 21.302], [-0.615, 3.304, 21.321], [0.143, 5.742, 21.327], [-3.352, 11.125, 21.29], [-6.875, 7.695, 21.299], [-1.955, 7.223, 21.319], [-1.234, 9.677, 21.304], [0.864, 8.189, 21.312], [-2.662, 4.758, 21.31], [2.23, 4.241, 21.327], [2.908, 6.714, 21.316]]}}], "notes_on_the_results": {"notes": ["at electron barriers under 0.19 eV the Fermi level is inside r²SCAN's own conduction band, whose electrons may hold the barrier up", "the search could add or remove atoms at the chemical potentials given, as if from a reservoir, and the interface energy includes what that gained; had the two crystals been their only source, with pure elements left over or the alloy's proportions shifted, the same cells would give 1.48 J/m², or less if those elements reacted in turn"]}, "run_times": ["structure search with the learned potential PET-MAD, 6 runs (105 to 229 atoms): 612 to 1,408 s each on 16 vCPUs (AMD EPYC, Intel Xeon).", "r²SCAN relaxation in our DFT code, 4 runs (105 to 155 atoms): 111 to 390 s each on 16 vCPUs (AMD EPYC, Intel Xeon).", "r²SCAN single point in our DFT code (106 atoms): 653 s on 16 vCPUs (AMD EPYC).", "r²SCAN single point in our DFT code, 3 runs (105 to 155 atoms): 159 to 375 s each on 16 vCPUs (AMD EPYC, Intel Xeon)."]}